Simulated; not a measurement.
{"formula": "BaSr3Zr4O12", "space_group": "Pm", "property": "Raman spectrum", "method": {"name": "harmonic modes at Γ, from force constants, Born charges and Raman tensors by perturbation theory in r²SCAN, with Placzek's formula for a powder's areas at 532 nm and 300 K, off resonance", "program": "The DFT code, with our own scripts for the modes, their symmetries and their areas", "known_error": "In our tests on 40 insulators, half of 110 measured Raman lines were met within 1.4%, and nine in ten within 7%; the line of largest area was the one that is measured strongest in 8 of 10 crystals (whose spectra we took from memory), and no efficiency was set against a measured one."}, "notes": ["Strongest means of largest area. Widths aren't calculated, and a narrow line may stand taller.", "Only a few kinds of bond are examined in naming a mode's motion, so it may also stretch others.", "Polar modes are given at their transverse frequencies, with only the Raman area that is scattered within about 15 cm⁻¹ of those. Their longitudinal and oblique waves scatter at other frequencies, and are left out of the lines, the total and the shares.", "Stability away from Γ wasn't calculated.", "The remaining notes are on the crystal's structure and ground state.", "The gap in r²SCAN is typically 20 to 30% too narrow, by our tests."], "caution": "Some of these results are doubtful; see the notes after them.", "values": {"lines_allowed_by_symmetry": 57, "strongest_line_cm-1": 132, "strongest_line_percent_of_area": 12, "strongest_line_efficiency_1e-9_per_cm_per_sr": 23, "total_efficiency_1e-9_per_cm_per_sr": 190, "lines": [{"frequency_cm-1": 79, "symmetry": "A′", "area_percent_of_strongest": 10, "kinetic_energy_and_motion": "Sr 56%, O 34%"}, {"frequency_cm-1": 81, "symmetry": "A′", "area_percent_of_strongest": 39, "kinetic_energy_and_motion": "O 64%, Sr 34%"}, {"frequency_cm-1": 87, "symmetry": "A″", "area_percent_of_strongest": 3, "kinetic_energy_and_motion": "Sr 62%, Ba 18%"}, {"frequency_cm-1": 89, "symmetry": "A′", "area_percent_of_strongest": 4, "kinetic_energy_and_motion": "Sr 57%, Ba 27%"}, {"frequency_cm-1": 98, "symmetry": "A′", "area_percent_of_strongest": 4, "kinetic_energy_and_motion": "Sr 40%, Ba 39%"}, {"frequency_cm-1": 107, "symmetry": "A″", "area_percent_of_strongest": 29, "kinetic_energy_and_motion": "O 65%, Sr 26%"}, {"frequency_cm-1": 111, "symmetry": "A′", "area_percent_of_strongest": 12, "kinetic_energy_and_motion": "Sr 79%"}, {"frequency_cm-1": 120, "symmetry": "A″", "area_percent_of_strongest": 10, "kinetic_energy_and_motion": "O 49%, Zr 46%"}, {"frequency_cm-1": 120, "symmetry": "A′", "area_percent_of_strongest": 14, "kinetic_energy_and_motion": "Sr 58%, O 28%"}, {"frequency_cm-1": 123, "symmetry": "A″", "area_percent_of_strongest": 11, "kinetic_energy_and_motion": "Sr 67%"}, {"frequency_cm-1": 128, "symmetry": "A″", "area_percent_of_strongest": 6, "kinetic_energy_and_motion": "Zr 58%, O 19%, Ba 17%"}, {"frequency_cm-1": 129, "symmetry": "A′", "area_percent_of_strongest": 8, "kinetic_energy_and_motion": "Ba 31%, O 28%, Sr 28%"}, {"frequency_cm-1": 132, "symmetry": "A′", "area_percent_of_strongest": 100, "kinetic_energy_and_motion": "Sr 55%, O 34%"}, {"frequency_cm-1": 134, "symmetry": "A″", "area_percent_of_strongest": 9, "kinetic_energy_and_motion": "Zr 37%, Sr 27%, O 25%"}, {"frequency_cm-1": 145, "symmetry": "A″", "area_percent_of_strongest": 1, "kinetic_energy_and_motion": "Zr 98%"}, {"frequency_cm-1": 147, "symmetry": "A′", "area_percent_of_strongest": 19, "kinetic_energy_and_motion": "Sr 38%, O 29%, Zr 17%"}, {"frequency_cm-1": 152, "symmetry": "A″", "area_percent_of_strongest": 3, "kinetic_energy_and_motion": "Sr 64%, Ba 24%"}, {"frequency_cm-1": 157, "symmetry": "A′", "area_percent_of_strongest": 79, "kinetic_energy_and_motion": "Sr 60%, O 35%"}, {"frequency_cm-1": 196, "symmetry": "A′", "area_percent_of_strongest": 3, "kinetic_energy_and_motion": "O 48%, Zr 45%"}, {"frequency_cm-1": 198, "symmetry": "A′", "area_percent_of_strongest": 3, "kinetic_energy_and_motion": "O 66%, Zr 31%"}, {"frequency_cm-1": 204, "symmetry": "A″", "area_percent_of_strongest": 1, "kinetic_energy_and_motion": "O 66%, Zr 31%"}, {"frequency_cm-1": 208, "symmetry": "A″", "area_percent_of_strongest": 2, "kinetic_energy_and_motion": "O 56%, Zr 42%"}, {"frequency_cm-1": 210, "symmetry": "A′", "area_percent_of_strongest": 2, "kinetic_energy_and_motion": "O 74%, Zr 22%"}, {"frequency_cm-1": 212, "symmetry": "A′", "area_percent_of_strongest": 6, "kinetic_energy_and_motion": "O 55%, Zr 42%"}, {"frequency_cm-1": 226, "symmetry": "A′", "area_percent_of_strongest": 37, "kinetic_energy_and_motion": "O 82%, Zr 15%"}, {"frequency_cm-1": 228, "symmetry": "A″", "area_percent_of_strongest": 7, "kinetic_energy_and_motion": "O 74%, Zr 23%"}, {"frequency_cm-1": 236, "symmetry": "A″", "area_percent_of_strongest": "<1", "kinetic_energy_and_motion": "O 79%, Zr 18%"}, {"frequency_cm-1": 243, "symmetry": "A′", "area_percent_of_strongest": 17, "kinetic_energy_and_motion": "O 67%, Zr 30%"}, {"frequency_cm-1": 253, "symmetry": "A′", "area_percent_of_strongest": 2, "kinetic_energy_and_motion": "O 78%, Zr 18%"}, {"frequency_cm-1": 261, "symmetry": "A′", "area_percent_of_strongest": 2, "kinetic_energy_and_motion": "O 62%, Zr 32%"}, {"frequency_cm-1": 268, "symmetry": "A′", "area_percent_of_strongest": 20, "kinetic_energy_and_motion": "O 98%"}, {"frequency_cm-1": 288, "symmetry": "A″", "area_percent_of_strongest": 6, "kinetic_energy_and_motion": "O 97%"}, {"frequency_cm-1": 299, "symmetry": "A′", "area_percent_of_strongest": 5, "kinetic_energy_and_motion": "O 90%"}, {"frequency_cm-1": 302, "symmetry": "A″", "area_percent_of_strongest": 7, "kinetic_energy_and_motion": "O 81%, Zr 16%"}, {"frequency_cm-1": 307, "symmetry": "A′", "area_percent_of_strongest": 2, "kinetic_energy_and_motion": "O 64%, Zr 36%"}, {"frequency_cm-1": 312, "symmetry": "A″", "area_percent_of_strongest": "<1", "kinetic_energy_and_motion": "Zr 71%, O 28%"}, {"frequency_cm-1": 316, "symmetry": "A″", "area_percent_of_strongest": "<1", "kinetic_energy_and_motion": "Zr 87%"}, {"frequency_cm-1": 322, "symmetry": "A′", "area_percent_of_strongest": 1, "kinetic_energy_and_motion": "O 57%, Zr 43%"}, {"frequency_cm-1": 358, "symmetry": "A′", "area_percent_of_strongest": 7, "kinetic_energy_and_motion": "Zr 53%, O 41%"}, {"frequency_cm-1": 374, "symmetry": "A′", "area_percent_of_strongest": 11, "kinetic_energy_and_motion": "O 54%, Zr 42%"}, {"frequency_cm-1": 385, "symmetry": "A′", "area_percent_of_strongest": 28, "kinetic_energy_and_motion": "O 92%"}, {"frequency_cm-1": 391, "symmetry": "A″", "area_percent_of_strongest": 17, "kinetic_energy_and_motion": "O 99%"}, {"frequency_cm-1": 402, "symmetry": "A′", "area_percent_of_strongest": 82, "kinetic_energy_and_motion": "O 94%"}, {"frequency_cm-1": 429, "symmetry": "A′", "area_percent_of_strongest": 24, "kinetic_energy_and_motion": "O 100%"}, {"frequency_cm-1": 456, "symmetry": "A″", "area_percent_of_strongest": 2, "kinetic_energy_and_motion": "O 98%; stretches Zr–O"}, {"frequency_cm-1": 457, "symmetry": "A′", "area_percent_of_strongest": 5, "kinetic_energy_and_motion": "O 65%, Zr 35%"}, {"frequency_cm-1": 474, "symmetry": "A″", "area_percent_of_strongest": 2, "kinetic_energy_and_motion": "O 99%; stretches Zr–O"}, {"frequency_cm-1": 486, "symmetry": "A″", "area_percent_of_strongest": "<1", "kinetic_energy_and_motion": "O 99%; stretches Zr–O"}, {"frequency_cm-1": 489, "symmetry": "A′", "area_percent_of_strongest": 1, "kinetic_energy_and_motion": "O 99%; stretches Zr–O"}, {"frequency_cm-1": 494, "symmetry": "A″", "area_percent_of_strongest": 2, "kinetic_energy_and_motion": "O 99%; stretches Zr–O"}, {"frequency_cm-1": 506, "symmetry": "A′", "area_percent_of_strongest": 3, "kinetic_energy_and_motion": "O 99%; stretches Zr–O"}, {"frequency_cm-1": 537, "symmetry": "A″", "area_percent_of_strongest": 52, "kinetic_energy_and_motion": "O 100%; stretches Zr–O"}, {"frequency_cm-1": 541, "symmetry": "A″", "area_percent_of_strongest": 68, "kinetic_energy_and_motion": "O 100%; stretches Zr–O"}, {"frequency_cm-1": 545, "symmetry": "A′", "area_percent_of_strongest": 35, "kinetic_energy_and_motion": "O 100%; stretches Zr–O"}, {"frequency_cm-1": 718, "symmetry": "A″", "area_percent_of_strongest": "<1", "kinetic_energy_and_motion": "O 99%; stretches Zr–O"}, {"frequency_cm-1": 763, "symmetry": "A′", "area_percent_of_strongest": "<1", "kinetic_energy_and_motion": "O 100%; stretches Zr–O"}, {"frequency_cm-1": 791, "symmetry": "A″", "area_percent_of_strongest": "<1", "kinetic_energy_and_motion": "O 100%; stretches Zr–O"}], "optical_modes_by_where_symmetry_allows_them": {"Raman and infrared": "32A′ + 25A″"}, "mean_electronic_permittivity": 4.31}, "structure": {"cell": {"a": 5.845, "b": 8.259, "c": 5.862, "beta": 90.18}, "sites": [["Ba", "1a", 0.0002, 0, 0.0014], ["Sr", "1a", 0.4896, 0, 0.4873], ["Sr", "1b", 0.4981, 0.5, 0.5337], ["Sr", "1b", 0.9905, 0.5, 0.0411], ["Zr", "2c", 0.4952, 0.2531, 0.0117], ["Zr", "2c", 0.9963, 0.2524, 0.5154], ["O", "1a", 0.5437, 0, 0.0366], ["O", "1a", 0.9279, 0, 0.5099], ["O", "1b", 0.064, 0.5, 0.5087], ["O", "1b", 0.4231, 0.5, 0.9853], ["O", "2c", 0.2226, 0.2294, 0.2386], ["O", "2c", 0.2803, 0.2126, 0.7285], ["O", "2c", 0.7212, 0.2909, 0.2878], ["O", "2c", 0.7764, 0.2862, 0.7926]], "relaxed_in": "r²SCAN", "starting_structure": "a calculated one from the Materials Project"}, "ground_state": {"method": "r²SCAN", "program": "dft", "energy_above_hull_meV_per_atom": 9, "magnetic_order": "none"}, "notes_on_the_results": {"notes": ["The line at 402 cm⁻¹ is 82% as strong as the strongest, so a small error could make them change places.", "In the vibration at 132 cm⁻¹, with the largest move of an atom taken as 0.1 Å, the first-order changes of length include −0.12 to +0.14 Å for Sr–O (2.54 to 3.00 Å long, and changing most at 3.00) and −0.10 to +0.08 Å for Ba–O (2.68 to 3.18 Å long, and changing most at 2.89).", "For the three strongest lines, the sites with at least 15% of the kinetic energy are: Sr3 (23%), Sr2 (16%) and Sr1 (16%) in the A′ line at 132 cm⁻¹; O4 (21%), O3 (20%) and O8 (15%) in the A′ line at 402 cm⁻¹; Sr1 (27%) and Sr3 (21%) in the A′ line at 157 cm⁻¹. An element's sites are numbered in the structure's order."]}, "run_times": {"this_property": ["r²SCAN DFPT Γ-point phonons, permittivity and Born charges with their ground state (20 atoms, 36 k-points, further k-points of its own for the field's response): 72 s on 16 vCPUs (AMD EPYC).", "r²SCAN DFPT Raman tensors and χ⁽²⁾ with their ground state (20 atoms, 18 k-points, 100-point k-mesh for the density and further k-points of its own for the field's response): 2.9 min on 16 vCPUs (AMD EPYC).", "Together these used 65 vCPU-minutes."]}}